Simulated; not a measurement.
{"formula": "Rb2Tl2S3", "space_group": "C2/m", "property": "band gap", "method": {"name": "HSE06, without phonons or spin–orbit coupling, but for the values that name the coupling", "program": "dft", "known_error": "In our tests on 27 semiconductors to which it gave under 1 eV, HSE06 missed the measured gap by 0.2 eV on average."}, "notes": ["HSE06's band edges were sought on its k-mesh, at points where the ground state's bands lie at or near their edges, and where its own levels pointed to a narrower gap. So a place that symmetry doesn't fix is usually taken from those bands, and is only rough.", "The change that spin–orbit coupling makes to the gap is from HSE06 made self-consistent with it.", "Coordinates of k are in the reciprocal axes of the conventional cell."], "structure": {"cell": {"a": 15.716, "b": 4.386, "c": 7.617, "beta": 114.29}, "sites": [["Rb", "4i", 0.3926, 0, 0.1584], ["Tl", "4i", 0.1619, 0, 0.3085], ["S", "2a", 0, 0, 0], ["S", "4i", 0.2251, 0, 0.6986]], "relaxed_in": "r²SCAN+rVV10", "starting_structure": "a calculated one from the Alexandria database"}, "values": {"band_gap_eV": 0.95, "gap_type": "indirect", "valence_top_at": "near k = (0.84, 0.23, 0.07)", "conduction_bottom_at": "near k = (0.36, 0, 0.07)", "least_direct_gap_eV": 1.21, "least_direct_gap_at": "near k = (0.42, 0, 0.15)", "band_gap_with_spin_orbit_eV": 0.95, "least_direct_gap_with_spin_orbit_eV": 1.21}, "ground_state": {"method": "r²SCAN+rVV10", "program": "dft", "energy_above_hull_meV_per_atom": 92, "band_gap_eV": 0.69, "band_gap_with_spin_orbit_eV": 0.69, "magnetic_order": "none"}, "run_times": {"this_property": ["HSE06 single point with band energies, 2 runs (7 atoms): 10 s (16 k-points, bands at 3 k-points) and 26 s (72 k-points, bands at 8 k-points) on 16 vCPUs (Intel Xeon).", "HSE06+SOC single point with band energies (7 atoms, 16 k-points, bands at 3 k-points): 48 s on 16 vCPUs (Intel Xeon).", "Together these used 22 vCPU-minutes."]}}